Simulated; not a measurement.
{"formula": "Sb2Te2Se", "space_group": "R-3m", "property": "pair of antisites", "of": {"defect": "Sb and Te on each other's sites", "charge": 0}, "method": {"name": "r²SCAN+rVV10 supercell, relaxed in a fixed cell", "program": "dft", "known_error": "It wasn't checked against measurement; in seven tests a larger cell changed it by up to 0.34 eV, and may change it by more where the two atoms aren't neighbours or leave their sites."}, "notes": ["Two nearby atoms of unlike elements, from among Sb and Te, were exchanged in a supercell of 60 atoms that repeats every 12.6 Å, and all atoms were relaxed in the fixed cell.", "Only the neutral defect was calculated, though in a crystal with a gap a charged one may cost less.", "The values leave out spin–orbit coupling.", "The remaining notes are on the crystal's structure and ground state.", "The ground state's two gaps alone don't show whether spin–orbit coupling has inverted the bands.", "Without spin–orbit coupling, a narrow gap in r²SCAN+rVV10 of a compound of Sb, Te, Hg or Tl can be too wide as well as too narrow.", "With spin–orbit coupling a gap in r²SCAN+rVV10 is usually too narrow, unless the bands are inverted, so it needn't be nearer the real one than the gap without."], "caution": "The crystal's structure or ground state is in some doubt; see the notes after the results.", "structure": {"cell": {"a": 4.199, "c": 30.499}, "sites": [["Sb", "6c", 0, 0, 0.3919], ["Te", "6c", 0, 0, 0.218], ["Se", "3a", 0, 0, 0]], "relaxed_in": "r²SCAN+rVV10", "starting_structure": "a measured one from the Crystallography Open Database"}, "values": {"energy_to_exchange_two_nearby_atoms_eV": 1.06}, "ground_state": {"method": "r²SCAN+rVV10", "program": "dft", "energy_above_hull_meV_per_atom": 0, "magnetic_order": "none"}, "notes_on_the_results": {"notes": ["The pair is Sb–Te (2.98 Å), whose exchange takes 1.06 eV.", "The mean distance to the atoms that were nearest to each site goes from 2.99 to 3.03 Å with Te on Sb's site (2 Te, 1 Sb and 3 Se, which end at 2.91 to 3.29 Å) and from 2.98 to 2.93 Å with Sb on Te's site (1 Te and 2 Sb).", "The crystal's gap in r²SCAN+rVV10 is 0.19 eV, and the swap leaves no level deep in it, and no free electrons or holes.", "A learned potential (PET-OMat) gave DFT its first guess, and found no other low minimum by pushing the atoms around this pair, leaving aside any in which it goes back.", "The remaining notes are on the crystal's structure and ground state.", "Learned potentials relaxed some other structures of this formula and put them higher, and DFT didn't calculate them, so one may still be lower."]}, "run_times": {"this_property": ["The learned potential PET-OMat, relaxations of a supercell with an antisite pair (60 atoms, 1 defect position): 36 s on 16 vCPUs (AMD EPYC).", "r²SCAN+rVV10 relaxation in a fixed cell, 2 runs (60 atoms, 8 k-points, 5 steps): 66 to 93 s each on 16 vCPUs (AMD EPYC).", "r²SCAN+rVV10 single point, 3 runs (60 atoms): from 85 s (8 k-points, spin-polarised) to 1.7 min (3×3×3 k-mesh) on 16 vCPUs (AMD EPYC), summing to 4.5 min.", "r²SCAN+rVV10 single point, 2 runs (5 atoms): 7 s (96 k-points) and 14 s (324 k-points) on 4 vCPUs (AMD EPYC).", "Together these used 2.1 vCPU-hours.", "Its runs, timed or not, include those on the perfect crystal."]}}